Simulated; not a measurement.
{"material": "amorphous Hf₀.₆Sc₀.₄O₁.₈ on monolayer MoTe₂", "family": "amorphous insulators on monolayer channels", "design": {"channel": "MoTe2", "host": "Hf", "guest": "Sc", "share": 0.4, "nitrogen": 0}, "what": "one periodic stack of amorphous Hf₀.₆Sc₀.₄O₁.₈ and monolayer MoTe₂, with two interfaces", "formula": "Hf30Mo12Sc20H8O94Te24", "method": "A stack is periodic, with one perfect trigonal prismatic sheet of 12 formula units between the two faces of a film of the insulator. The film was melted and quenched alone by the learned potential PET-MAD, with every mass set to 25 u, and four hydrogens on each face, which extra anions balance (two H₂O in an oxide). Restraints kept it within 21 Å, the anions apart, and each hydrogen on an anion near its face. That potential, with D3's dispersion, laid the sheet on the film and set the stack's height. Then r²SCAN+rVV10 relaxed its atoms for up to about eight steps at Γ, and r²SCAN at one other k-point lined up the sheet and the film's middle by the potentials at their atoms. The insulator's edges are medians over 6 cells of the glass alone, which PET-MAD quenched and r²SCAN relaxed. They are from PBE0 with 1/ε∞ of exact exchange, in one snapshot of PET-MAD's zero-point and 300 K vibrations. The sheet is cut from the 2H crystal, as r²SCAN+rVV10 relaxes that. Its edges are the free sheet's in HSE06, each moved as spin–orbit coupling moves r²SCAN's. The code is our DFT code, but for the crystal, the spin–orbit shifts and the glass's ε∞, which are VASP's.", "check_against_measurements": {"summary": "This method failed its check, against 20 barriers for holes by photoemission on MoS₂ and WS₂ of one or more layers. A change of insulator was 1.31 eV off (root mean square), where 0.5 was allowed and predicting no change gives 1.28. The values were 1.0 eV off, and the worst, one each of TiO₂ and ZnO, 2.5 eV. Three changes of channel on silica were 0.95 eV off, against 0.57. Six conduction edges by internal photoemission were from 0.4 eV too low to 1.4 eV too high. These figures are from before hydrogen was tethered to the anions in the melt. The channel's gap, which the barrier for electrons subtracts, is unchecked, as are the density, the permittivity and the bonds.", "properties": {}}, "caveats": ["The barriers rest on the dipoles of the film's faces, which the potential and the assumed amount of hydrogen set, and the standard errors leave that out. The potential feels no long-range field, and nothing keeps a film unpolarised. So a stack's barriers are for the film's middle, between faces whose own can differ by 2 eV. An insulator that is grown on a sheet may meet it quite differently, and its screening of the sheet's gap isn't included.", "A stack has a gap if r²SCAN gives it over 0.3 eV at its one k-point. The others are averaged in, and the mean is unsound if they are the majority.", "By our own rule, a cell is partly crystallised if its cations' strongest Bragg peak is over half a perfect crystal's. Glassy ones have 0.15 to 0.4 of it, and some lie between.", "The hybrid's gaps of these glasses can miss those of real films by about 2 eV either way. Silica's is 9.9 eV against a measured 8.9 (Afanas'ev and Stesmans, 2000).", "The quick quench leaves defects in some films, such as molecules of water, or silicon with under four anions."], "this_stack": {"electron_barrier_ev": 1.888, "hole_barrier_ev": 2.814, "r2scan_gap_at_one_k_point_ev": 1.519}, "mean_of_all_stacks": {"electron_barrier_ev": 2.076, "hole_barrier_ev": 2.625, "percent_with_a_gap": 100.0}, "partly_crystallised": false, "strongest_bragg_peak_of_the_cations": 0.344, "closest_pair_across_without_hydrogen": {"atoms": "Te–O", "angstrom": 3.14}, "hydrogens_on_no_anion": 0, "oxygens_with_two_or_more_hydrogens": 2, "quench_ps": 13.8, "structure_from_learned_potential": {"lattice_angstrom": [[12.271, 0.0, 0.0], [-6.135, 10.627, 0.0], [0.0, 0.0, 25.857]], "sites_fractional": [["Mo", 0.1763, 0.6861, 0.0706], ["Te", 0.8423, 0.3521, 0.0018], ["Te", 0.8428, 0.3512, 0.1403], ["Mo", 0.3432, 0.0193, 0.0706], ["Te", 0.009, 0.6854, 0.0016], ["Te", 0.0104, 0.6867, 0.1406], ["Mo", 0.1762, 0.1858, 0.0705], ["Te", 0.8427, 0.8517, 0.0012], ["Te", 0.8432, 0.8526, 0.1406], ["Mo", 0.3432, 0.5211, 0.0697], ["Te", 0.0095, 0.1849, 0.0011], ["Te", 0.0097, 0.1854, 0.14], ["Mo", 0.5096, 0.8518, 0.0704], ["Te", 0.1752, 0.5189, 0.0008], ["Te", 0.1764, 0.519, 0.1397], ["Mo", 0.5101, 0.353, 0.0706], ["Te", 0.1764, 0.0188, 0.0011], ["Te", 0.1767, 0.0199, 0.1401], ["Mo", 0.6764, 0.6865, 0.0714], ["Te", 0.3424, 0.3522, 0.0013], ["Te", 0.3437, 0.3557, 0.1384], ["Mo", 0.843, 0.0182, 0.0707], ["Te", 0.5108, 0.6863, 0.0004], ["Te", 0.5088, 0.6858, 0.1404], ["Mo", 0.6753, 0.1852, 0.0709], ["Te", 0.343, 0.8522, 0.0009], ["Te", 0.3433, 0.8522, 0.1402], ["Mo", 0.8437, 0.5194, 0.0718], ["Te", 0.5093, 0.1858, 0.0011], ["Te", 0.509, 0.1862, 0.1401], ["Mo", 0.0094, 0.8527, 0.0709], ["Te", 0.6791, 0.5211, 0.0026], ["Te", 0.676, 0.5192, 0.1411], ["Mo", 0.0097, 0.352, 0.0706], ["Te", 0.6764, 0.0189, 0.0012], ["Te", 0.6758, 0.018, 0.14], ["O", 0.324, 0.7763, 0.4631], ["O", 0.0788, 0.3101, 0.5466], ["Hf", 0.049, 0.1422, 0.578], ["O", 0.6556, 0.5196, 0.7193], ["Sc", 0.3152, 0.0876, 0.7781], ["O", 0.125, 0.6394, 0.7181], ["O", 0.1147, 0.9666, 0.7239], ["O", 0.7683, 0.5827, 0.3767], ["O", 0.4714, 0.0628, 0.4825], ["O", 0.438, 0.7927, 0.2807], ["O", 0.6425, 0.9779, 0.5772], ["Hf", 0.8823, 0.8652, 0.6401], ["O", 0.9152, 0.671, 0.7504], ["O", 0.1929, 0.3257, 0.4339], ["O", 0.2803, 0.5613, 0.5058], ["Hf", 0.6974, 0.1926, 0.7485], ["Hf", 0.0085, 0.0029, 0.7742], ["O", 0.8308, 0.3602, 0.4614], ["Sc", 0.8211, 0.5974, 0.6811], ["O", 0.4345, 0.4389, 0.48], ["Sc", 0.0064, 0.4851, 0.6145], ["O", 0.9091, 0.8521, 0.8197], ["O", 0.5476, 0.7648, 0.5401], ["O", 0.4402, 0.263, 0.3486], ["Hf", 0.5411, 0.3849, 0.8298], ["O", 0.0046, 0.4764, 0.539], ["O", 0.1714, 0.179, 0.7486], ["Hf", 0.2925, 0.3649, 0.7627], ["O", 0.8183, 0.4059, 0.366], ["Hf", 0.8086, 0.6007, 0.5583], ["Hf", 0.9329, 0.846, 0.482], ["O", 0.6413, 0.01, 0.783], ["O", 0.8877, 0.9887, 0.4643], ["O", 0.659, 0.9803, 0.4615], ["O", 0.3248, 0.2507, 0.2492], ["Hf", 0.6346, 0.381, 0.362], ["Sc", 0.4346, 0.3988, 0.2959], ["Sc", 0.5052, 0.9888, 0.4203], ["O", 0.4279, 0.8452, 0.7072], ["Hf", 0.7801, 0.7049, 0.7835], ["O", 0.8877, 0.0614, 0.7631], ["O", 0.4079, 0.745, 0.8143], ["O", 0.4292, 0.29, 0.7667], ["O", 0.9181, 0.0492, 0.6385], ["O", 0.8659, 0.8301, 0.404], ["Sc", 0.0087, 0.1311, 0.415], ["O", 0.4909, 0.0821, 0.7457], ["O", 0.6477, 0.583, 0.5292], ["Sc", 0.7882, 0.097, 0.6236], ["Hf", 0.6907, 0.3045, 0.6073], ["O", 0.427, 0.4706, 0.8157], ["O", 0.1489, 0.3881, 0.7795], ["Hf", 0.2888, 0.4464, 0.647], ["Sc", 0.2681, 0.7066, 0.663], ["O", 0.4287, 0.1686, 0.8428], ["O", 0.2871, 0.386, 0.3385], ["O", 0.1528, 0.25, 0.6349], ["Sc", 0.249, 0.3836, 0.5114], ["O", 0.0384, 0.7274, 0.3787], ["Hf", 0.463, 0.6996, 0.3364], ["O", 0.2004, 0.1816, 0.5305], ["Hf", 0.1035, 0.7936, 0.7298], ["Hf", 0.6227, 0.2554, 0.4806], ["O", 0.1575, 0.0515, 0.8281], ["Hf", 0.6933, 0.6387, 0.3166], ["O", 0.6299, 0.4546, 0.2917], ["O", 0.6251, 0.3965, 0.4405], ["O", 0.6571, 0.7753, 0.3438], ["O", 0.3239, 0.9393, 0.3841], ["O", 0.3592, 0.1298, 0.6844], ["Sc", 0.6469, 0.5812, 0.4468], ["O", 0.8607, 0.7638, 0.2934], ["O", 0.3742, 0.6361, 0.63], ["O", 0.6954, 0.1989, 0.5387], ["O", 0.7054, 0.0804, 0.6908], ["O", 0.6527, 0.7554, 0.4576], ["O", 0.6896, 0.8582, 0.6555], ["Hf", 0.7275, 0.9254, 0.5203], ["O", 0.6623, 0.2926, 0.6886], ["Hf", 0.5307, 0.7982, 0.6135], ["O", 0.7707, 0.6746, 0.622], ["O", 0.5239, 0.8445, 0.3902], ["O", 0.8416, 0.0838, 0.3765], ["Hf", 0.2138, 0.7488, 0.3986], ["O", 0.8437, 0.6404, 0.4726], ["Hf", 0.5081, 0.4132, 0.5502], ["Hf", 0.7255, 0.9398, 0.7346], ["Sc", 0.2009, 0.1355, 0.6765], ["O", 0.2887, 0.9708, 0.5592], ["O", 0.1133, 0.9477, 0.4767], ["Sc", 0.3778, 0.3564, 0.4102], ["O", 0.0998, 0.0404, 0.3672], ["Hf", 0.9029, 0.5572, 0.417], ["O", 0.6681, 0.323, 0.7993], ["Hf", 0.1306, 0.8463, 0.5987], ["O", 0.235, 0.8662, 0.6666], ["O", 0.5437, 0.4958, 0.3773], ["O", 0.2599, 0.8959, 0.7765], ["Hf", 0.9027, 0.2871, 0.5227], ["Sc", 0.9821, 0.8501, 0.3491], ["O", 0.8487, 0.8653, 0.5496], ["O", 0.5644, 0.3789, 0.6208], ["Sc", 0.4397, 0.8989, 0.7821], ["O", 0.2658, 0.0368, 0.2843], ["Hf", 0.2001, 0.4522, 0.3792], ["O", 0.0169, 0.3523, 0.3654], ["O", 0.5381, 0.124, 0.6174], ["O", 0.8589, 0.2928, 0.6103], ["O", 0.3546, 0.3448, 0.6852], ["O", 0.0815, 0.9895, 0.6119], ["O", 0.3207, 0.1741, 0.4338], ["Hf", 0.284, 0.0903, 0.5033], ["Hf", 0.4249, 0.0057, 0.6746], ["O", 0.8482, 0.5043, 0.6217], ["O", 0.6357, 0.1809, 0.4047], ["O", 0.859, 0.857, 0.7178], ["O", 0.0797, 0.6033, 0.4453], ["O", 0.4163, 0.8727, 0.611], ["O", 0.9925, 0.7685, 0.6585], ["Sc", 0.0588, 0.445, 0.7384], ["O", 0.4665, 0.2416, 0.5248], ["O", 0.7032, 0.4092, 0.5414], ["O", 0.3899, 0.5855, 0.4051], ["Sc", 0.4617, 0.6415, 0.7836], ["O", 0.6464, 0.7614, 0.77], ["Hf", 0.8442, 0.2588, 0.397], ["Sc", 0.4437, 0.6978, 0.4689], ["O", 0.9387, 0.2312, 0.4552], ["Sc", 0.1696, 0.6304, 0.5155], ["O", 0.6888, 0.5593, 0.8296], ["Hf", 0.7264, 0.8991, 0.4034], ["O", 0.8698, 0.1074, 0.5494], ["O", 0.2464, 0.637, 0.3542], ["O", 0.8769, 0.3298, 0.7463], ["O", 0.3646, 0.4291, 0.5792], ["O", 0.9876, 0.751, 0.5477], ["O", 0.5077, 0.5893, 0.2885], ["Sc", 0.283, 0.0814, 0.3669], ["O", 0.1305, 0.4654, 0.6603], ["Sc", 0.4939, 0.0137, 0.5565], ["O", 0.3537, 0.5313, 0.7222], ["O", 0.1521, 0.679, 0.5951], ["O", 0.5099, 0.3673, 0.9051], ["Hf", 0.5265, 0.3445, 0.6978], ["H", 0.3735, 0.7753, 0.2559], ["H", 0.289, 0.1227, 0.2665], ["H", 0.2478, 0.2431, 0.2363], ["H", 0.3163, 0.0069, 0.268], ["H", 0.5424, 0.4496, 0.92], ["H", 0.7498, 0.3979, 0.7966], ["H", 0.4028, 0.145, 0.878], ["H", 0.1352, 0.9923, 0.856]]}, "structure_after_r2scan": {"lattice_angstrom": [[12.271, 0.0, 0.0], [-6.135, 10.627, 0.0], [0.0, 0.0, 25.857]], "sites_fractional": [["Mo", 0.1783, 0.7323, 0.0924], ["Te", 0.8468, 0.3972, 0.0234], ["Te", 0.8475, 0.3989, 0.1628], ["Mo", 0.3489, 0.0664, 0.0928], ["Te", 0.0135, 0.7303, 0.0214], ["Te", 0.0136, 0.7325, 0.1626], ["Mo", 0.1805, 0.2337, 0.0925], ["Te", 0.8468, 0.8998, 0.0213], ["Te", 0.8471, 0.8981, 0.1614], ["Mo", 0.3495, 0.5673, 0.0921], ["Te", 0.0148, 0.2333, 0.0227], ["Te", 0.0143, 0.2316, 0.1629], ["Mo", 0.5137, 0.8973, 0.0924], ["Te", 0.1798, 0.5649, 0.0235], ["Te", 0.1814, 0.5665, 0.1618], ["Mo", 0.5135, 0.3966, 0.0929], ["Te", 0.181, 0.0658, 0.0231], ["Te", 0.1761, 0.0613, 0.1594], ["Mo", 0.6805, 0.7343, 0.0909], ["Te", 0.3488, 0.3993, 0.0228], ["Te", 0.3485, 0.4013, 0.1617], ["Mo", 0.8494, 0.0662, 0.0922], ["Te", 0.5133, 0.7329, 0.0215], ["Te", 0.5161, 0.7326, 0.1616], ["Mo", 0.6796, 0.2323, 0.0934], ["Te", 0.3471, 0.8989, 0.0232], ["Te", 0.3467, 0.898, 0.1617], ["Mo", 0.8504, 0.5663, 0.0924], ["Te", 0.5143, 0.2312, 0.0229], ["Te", 0.5131, 0.2313, 0.1635], ["Mo", 0.0104, 0.8942, 0.0909], ["Te", 0.6811, 0.5644, 0.0235], ["Te", 0.6825, 0.5684, 0.1606], ["Mo", 0.0133, 0.3971, 0.0931], ["Te", 0.6808, 0.0661, 0.0235], ["Te", 0.681, 0.0643, 0.162], ["O", 0.3257, 0.7675, 0.4569], ["O", 0.0792, 0.2997, 0.5427], ["Hf", 0.0491, 0.1308, 0.5729], ["O", 0.6573, 0.5142, 0.7126], ["Sc", 0.3135, 0.0819, 0.7738], ["O", 0.1241, 0.6277, 0.7114], ["O", 0.1038, 0.9502, 0.715], ["O", 0.7651, 0.577, 0.3685], ["O", 0.4732, 0.0523, 0.4768], ["O", 0.4409, 0.7785, 0.2769], ["O", 0.6426, 0.9648, 0.5708], ["Hf", 0.8835, 0.8537, 0.6339], ["O", 0.9151, 0.6597, 0.7431], ["O", 0.195, 0.3196, 0.4288], ["O", 0.2767, 0.5505, 0.4993], ["Hf", 0.6968, 0.1822, 0.7435], ["Hf", 0.0053, 0.986, 0.7685], ["O", 0.8211, 0.334, 0.4589], ["Sc", 0.8226, 0.5858, 0.674], ["O", 0.4349, 0.4294, 0.4749], ["Sc", 0.0073, 0.4727, 0.6077], ["O", 0.9046, 0.8357, 0.8126], ["O", 0.5457, 0.7522, 0.5329], ["O", 0.4412, 0.2502, 0.3424], ["Hf", 0.5401, 0.3765, 0.8287], ["O", 0.0049, 0.4641, 0.532], ["O", 0.182, 0.1622, 0.747], ["Hf", 0.2946, 0.3529, 0.7585], ["O", 0.8228, 0.4031, 0.363], ["Hf", 0.8115, 0.592, 0.5509], ["Hf", 0.9364, 0.8394, 0.4731], ["O", 0.6403, 0.9985, 0.7772], ["O", 0.8889, 0.9795, 0.4579], ["O", 0.6629, 0.9736, 0.4555], ["O", 0.2794, 0.2033, 0.2647], ["Hf", 0.6345, 0.3705, 0.3568], ["Sc", 0.4311, 0.3845, 0.2907], ["Sc", 0.5103, 0.9811, 0.414], ["O", 0.4268, 0.835, 0.7022], ["Hf", 0.7761, 0.6902, 0.7755], ["O", 0.8873, 0.0478, 0.7567], ["O", 0.4044, 0.7337, 0.8078], ["O", 0.4353, 0.2839, 0.7625], ["O", 0.917, 0.0367, 0.6328], ["O", 0.8799, 0.8322, 0.3939], ["Sc", 0.0118, 0.1232, 0.4085], ["O", 0.4929, 0.0743, 0.7407], ["O", 0.6496, 0.5726, 0.5224], ["Sc", 0.7866, 0.0847, 0.6177], ["Hf", 0.6895, 0.294, 0.6022], ["O", 0.4225, 0.4572, 0.8132], ["O", 0.1449, 0.3674, 0.7713], ["Hf", 0.2887, 0.4342, 0.6426], ["Sc", 0.2693, 0.6962, 0.6573], ["O", 0.4204, 0.1629, 0.8399], ["O", 0.2887, 0.3839, 0.3327], ["O", 0.1527, 0.2374, 0.6304], ["Sc", 0.2482, 0.3736, 0.5069], ["O", 0.0438, 0.7277, 0.3676], ["Hf", 0.4654, 0.6852, 0.3322], ["O", 0.1993, 0.1698, 0.5248], ["Hf", 0.1029, 0.7825, 0.7225], ["Hf", 0.6235, 0.2454, 0.475], ["O", 0.1511, 0.024, 0.8226], ["Hf", 0.6963, 0.6296, 0.3065], ["O", 0.6272, 0.44, 0.2862], ["O", 0.6261, 0.3877, 0.4351], ["O", 0.6595, 0.7599, 0.3389], ["O", 0.3303, 0.9343, 0.3787], ["O", 0.3569, 0.117, 0.6806], ["Sc", 0.6443, 0.5709, 0.4407], ["O", 0.8646, 0.759, 0.2847], ["O", 0.3752, 0.6244, 0.6253], ["O", 0.6875, 0.1837, 0.5355], ["O", 0.7066, 0.0716, 0.6854], ["O", 0.6625, 0.7499, 0.4515], ["O", 0.6871, 0.8475, 0.6495], ["Hf", 0.7291, 0.914, 0.5132], ["O", 0.6652, 0.2858, 0.6836], ["Hf", 0.5301, 0.7862, 0.6066], ["O", 0.7724, 0.6636, 0.6148], ["O", 0.5297, 0.8343, 0.3847], ["O", 0.8417, 0.076, 0.3706], ["Hf", 0.2175, 0.7454, 0.3927], ["O", 0.8447, 0.6356, 0.4638], ["Hf", 0.5096, 0.4041, 0.5451], ["Hf", 0.7235, 0.928, 0.7286], ["Sc", 0.2002, 0.1226, 0.6717], ["O", 0.2901, 0.9608, 0.5538], ["O", 0.1176, 0.9371, 0.4696], ["Sc", 0.3759, 0.3469, 0.4054], ["O", 0.1039, 0.0483, 0.3654], ["Hf", 0.91, 0.5674, 0.4049], ["O", 0.6658, 0.3109, 0.7951], ["Hf", 0.1312, 0.8345, 0.5921], ["O", 0.2345, 0.8541, 0.6602], ["O", 0.5394, 0.4805, 0.3711], ["O", 0.2611, 0.8893, 0.7678], ["Hf", 0.9001, 0.2728, 0.5174], ["Sc", 0.9961, 0.8587, 0.3361], ["O", 0.8523, 0.855, 0.5426], ["O", 0.5637, 0.3682, 0.616], ["Sc", 0.4387, 0.8898, 0.7768], ["O", 0.2048, 0.9868, 0.2885], ["Hf", 0.2003, 0.4455, 0.3745], ["O", 0.018, 0.3454, 0.3608], ["O", 0.5371, 0.1133, 0.6139], ["O", 0.8585, 0.2813, 0.6043], ["O", 0.3545, 0.3325, 0.6809], ["O", 0.0822, 0.978, 0.6058], ["O", 0.3249, 0.167, 0.4292], ["Hf", 0.2861, 0.081, 0.498], ["Hf", 0.4231, 0.9944, 0.6701], ["O", 0.8503, 0.494, 0.6147], ["O", 0.6352, 0.1722, 0.3972], ["O", 0.8534, 0.8409, 0.7109], ["O", 0.0785, 0.6043, 0.439], ["O", 0.4174, 0.8615, 0.6057], ["O", 0.9926, 0.7555, 0.6511], ["Sc", 0.0584, 0.4323, 0.7322], ["O", 0.4663, 0.2317, 0.5204], ["O", 0.7033, 0.399, 0.536], ["O", 0.3929, 0.5756, 0.4004], ["Sc", 0.4613, 0.6302, 0.78], ["O", 0.6439, 0.7502, 0.7646], ["Hf", 0.8458, 0.2502, 0.3929], ["Sc", 0.4409, 0.6876, 0.4638], ["O", 0.9433, 0.2232, 0.45], ["Sc", 0.1661, 0.6212, 0.5091], ["O", 0.687, 0.5487, 0.8234], ["Hf", 0.7306, 0.8904, 0.3962], ["O", 0.8696, 0.0954, 0.5434], ["O", 0.2495, 0.6311, 0.3505], ["O", 0.8769, 0.3204, 0.7409], ["O", 0.3646, 0.4175, 0.5744], ["O", 0.992, 0.7387, 0.5399], ["O", 0.5088, 0.5767, 0.2827], ["Sc", 0.2859, 0.0756, 0.3619], ["O", 0.1306, 0.4527, 0.6546], ["Sc", 0.4972, 0.006, 0.5515], ["O", 0.355, 0.5199, 0.7181], ["O", 0.1529, 0.6669, 0.589], ["O", 0.5241, 0.364, 0.9047], ["Hf", 0.5295, 0.3367, 0.6936], ["H", 0.3826, 0.8026, 0.2642], ["H", 0.241, 0.0976, 0.2735], ["H", 0.208, 0.2083, 0.2518], ["H", 0.2457, 0.9548, 0.2662], ["H", 0.5681, 0.4407, 0.9244], ["H", 0.7488, 0.3847, 0.7947], ["H", 0.396, 0.1364, 0.8751], ["H", 0.1276, 0.9606, 0.8489]]}, "definitions": "The barrier for holes is the channel's valence edge less the insulator's, and that for electrons is the insulator's conduction edge less the channel's. By our own rule, the glass's valence edge passes over one filled level for every 20 anions, which in oxides usually puts it 0.2 to 0.7 eV under the highest, and with nitrogen can put it further. Its conduction edge passes over up to as many empty levels that are spread over fewer than ten atoms.", "run_times": ["r²SCAN and HSE06 on the channel in our DFT code, 2 runs (3 to 12 atoms): 17 to 235 s each on 16 vCPUs (AMD EPYC, Intel Xeon).", "melt, quench and vibrations of the glass with PET-MAD, 6 runs (98 atoms): 1,134 to 1,281 s each on 4 vCPUs (Intel Xeon).", "r²SCAN relaxation of the glass in our DFT code, 6 runs (98 atoms): 154 to 332 s each on 16 vCPUs (AMD EPYC, Intel Xeon).", "levels of the glass in our DFT code, once with HSE06 and twice with dielectric-dependent PBE0, 6 runs (98 atoms): 350 to 711 s each on 16 vCPUs (AMD EPYC, Intel Xeon).", "melt and quench of the film with PET-MAD, 16 runs (152 atoms): 2,460 to 2,853 s each on 4 vCPUs (AMD EPYC).", "relaxation of the sheet on the film with PET-MAD and D3, 16 runs (188 atoms): 469 to 1,089 s each on 4 vCPUs (AMD EPYC).", "r²SCAN+rVV10 relaxation of the stack in our DFT code, 16 runs (188 atoms): 131 to 362 s each on 16 vCPUs (AMD EPYC, Intel Xeon)."]}